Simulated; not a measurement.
{"formula": "BiTaO4", "space_group": "Pnna", "property": "point defect", "of": {"defect": "Ta on Bi's site"}, "method": {"name": "HSE06 supercell at one k-point, with the atoms held where r²SCAN left them after a search in PBEsol, and corrected for its size", "program": "VASP 6.6.1, with our DFT code for the band gap and the permittivities, and pydefect 0.10.1 for the correction", "known_error": "This sort of defect wasn't checked systematically, but donors' levels deeper than 0.1 eV were 0.3 eV from measured ones on average, and anion vacancies' 0.5 eV."}, "notes": ["Charges from +2 to −2 were calculated, in a supercell of 96 atoms whose images lie 11.3 Å apart. There, at one mean-value k-point, away from Γ, VASP relaxed 19 defect structures with PBEsol, and then, with r²SCAN, the best at each charge that the defect held. A relaxation stops, often at its first step in the second functional, once it is predicted to gain under 4 meV more in the first or 8 meV in the second, and that gain is counted. One that runs out of steps may have up to 50 meV left. The size correction (after Kumagai and Oba) uses a static permittivity of 30 to 112 by axis.", "Where Ta has a partly filled d or f shell, its levels are less sure, since its structures and spins come from semilocal functionals, and a hybrid too can misplace such a shell.", "Only the nearest neighbours are listed, so longer bonds may be left out.", "In such a compound of Bi and Ta, HSE06's gap may be too wide as well as too narrow, and the levels' depths err with it.", "The remaining notes are on the crystal's structure and ground state.", "With spin–orbit coupling a gap in r²SCAN is usually too narrow, so it needn't be nearer the real one than the gap without."], "caution": "Some of these results are doubtful; see the notes after them.", "structure": {"cell": {"a": 5.66, "b": 11.801, "c": 4.985}, "sites": [["Bi", "4c", 0.25, 0, 0.2209], ["Ta", "4d", 0.6361, 0.25, 0.25], ["O", "8e", 0.0849, 0.0977, 0.9123], ["O", "8e", 0.1435, 0.6959, 0.0058]], "relaxed_in": "r²SCAN", "starting_structure": "a measured one from the Crystallography Open Database"}, "values": {"host_band_gap_eV": 4.45, "stable_charges": null, "transition_levels": [{"charges": "+2/-1", "above_valence_band_eV": null, "below_conduction_band_eV": null}, {"charges": "-1/-2", "above_valence_band_eV": 3.73, "below_conduction_band_eV": 0.72}]}, "ground_state": {"method": "r²SCAN", "program": "our DFT code", "energy_above_hull_meV_per_atom": 0, "magnetic_order": "none"}, "notes_on_the_results": {"notes": ["VASP then ran HSE06 on six of the defect's structures and on the perfect cell, with the atoms held. Those are the states that were stable in r²SCAN or might become so, with any other spin that lay lowest in PBEsol but that neither of the two could hold, and the hybrid hasn't tested any other charge. The valence-band top is the perfect cell's highest level, moved by r²SCAN's step from its k-point to the true top, and the gap of 4.5 eV is HSE06's by our DFT code. These values leave out spin–orbit coupling, which narrows the ground state's gap by 0.27 eV.", "The study in r²SCAN has these doubts. The closed shell at a charge of 0 came out unstable beside a stable open one, from whose structure it wasn't started. So a lower form or spin of it may have been missed, and its energy and levels aren't settled. The hybrid ran only on its structures, so a level beside a charge of 0 isn't settled here either.", "As the Fermi level rises through the gap, the defect's charge seems to go from +2 to −1, then −2. (+2/−1) isn't settled, and came out 3.56 eV above the valence-band top and 0.89 eV below the conduction-band bottom. It takes more than one electron at once (negative U), and there the charge +1 lies 0.19 eV higher and 0 lies 0.21 eV higher. (−1/−2) lies 3.73 eV above the valence-band top and 0.72 eV below the conduction-band bottom.", "Counting from the valence-band top, the study from r²SCAN's energies, in the same gap, has (+2/−1) at 3.58 eV; (−1/−2) at 3.69 eV. Not all of that study's levels are settled.", "At a charge of +2, it has 6 O at 1.95 to 2.12 Å, where Bi had 4 O at 2.14 to 2.32 Å, and 2 O atoms have moved 0.7 to 0.8 Å towards the defect's site. At a charge of −1, with one unpaired electron and 75% of the atoms' spin on one Ta, it has 5 O at 1.85 to 2.24 Å, where Bi had 4 O at 2.14 to 2.32 Å, and lies 0.4 Å off the site. At a charge of −2, it has 4 O at 1.81 to 2.09 Å, where Bi had 4 O at 2.14 to 2.32 Å, and lies 0.3 Å off the site, and one Bi atom has moved 1.0 Å towards the defect's site.", "The remaining notes are on the crystal's structure and ground state.", "Without spin–orbit coupling, a wide gap in r²SCAN of an oxide of Bi is typically within about 10% of the measured edge of absorption."]}, "run_times": {"this_property": ["Our DFT code, r²SCAN single point (24 atoms, 24 k-points): 12 s on 4 vCPUs (AMD EPYC).", "Our DFT code, HSE06 single point with band energies (24 atoms, 18 k-points, bands at 3 k-points): 68 s on 16 vCPUs (AMD EPYC).", "Our DFT code, r²SCAN single point with band energies (24 atoms, 64 k-points, bands at 4 k-points): 22 s on 4 vCPUs (AMD EPYC).", "Our DFT code, r²SCAN DFPT Γ-point phonons, permittivity and Born charges with their ground state (24 atoms, 24 k-points, further k-points of its own for the field's response): 68 s on 16 vCPUs (AMD EPYC).", "Our DFT code, r²SCAN DFPT Γ-point phonons with their ground state (24 atoms, 120 k-points): 2.3 min on 16 vCPUs (AMD EPYC).", "pydefect, finite-size charge corrections, 32 runs: 2 to 6 s each on 4 vCPUs, summing to 97 s.", "Its runs, timed or not, include those on the perfect crystal, and the semilocal search for the defect's structures."]}}